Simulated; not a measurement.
{"formula": "Cu3CdTi4O12", "space_group": "Im-3", "property": "the electronic and static permittivities, Born charges and optical vibrations at Γ", "method": {"name": "the dielectric response, starting from the crystal as relaxed in r²SCANh", "program": "our DFT code", "run_in": "r²SCAN, with HSE06's ε∞", "as_run": ["A magnet's response isn't set up here in r²SCANh, so the crystal was relaxed again in r²SCAN. Its cell is then 0.8% larger, and its gap on the k-mesh is 1.29 eV."], "in_general": "Perturbation theory gives the electronic permittivity and, except in most magnets, the Born charges. Where it can't take the ground state's functional, another stands in. Harmonic vibrations give the ions' part. Against measurements, r²SCAN's electronic permittivity was typically 5% off (HSE06's 2%), at worst 31% high or 66% low, and the top frequency 3%. Across 120 crystals, r²SCAN's static permittivity was typically 4% off below 20, and 21% above. Our DFT code gives the electrons' response and force constants. A repeat uses VASP. Our own scripts take slopes where runs give only forces or Berry phases, impose symmetry and sum rules, find the modes, and apply Gonze and Lee's formulas.", "caveats": ["Our DFT code calculated the vibrations at Γ and the Born charges in r²SCAN, from the forces and the Berry phases with atoms moved, for the relaxed crystal, in its magnetic order. Perturbation theory here doesn't take that functional with spin, so the electronic permittivity is HSE06's, on the same structure. In our tests HSE06's electronic permittivity was 5% below the measured one in MnO, and 7 to 25% below PBEsol+U's in four oxides."]}, "notes": ["A magnet's response isn't set up here in r²SCANh, so the crystal was relaxed again in r²SCAN. Its cell is then 0.8% larger, and its gap on the k-mesh is 1.29 eV.", "Our DFT code calculated the vibrations at Γ and the Born charges in r²SCAN, from the forces and the Berry phases with atoms moved, for the relaxed crystal, in its magnetic order. Perturbation theory here doesn't take that functional with spin, so the electronic permittivity is HSE06's, on the same structure. In our tests HSE06's electronic permittivity was 5% below the measured one in MnO, and 7 to 25% below PBEsol+U's in four oxides."], "structure": {"cell": {"a": 7.364}, "sites": [["Cu", "6b", 0, 0.5, 0.5], ["Cd", "2a", 0, 0, 0], ["Ti", "8c", 0.25, 0.25, 0.25], ["O", "24g", 0, 0.179, 0.3043]], "relaxed_in": "r²SCANh", "starting_structure": "a measured one from the Crystallography Open Database"}, "values": {"electronic_permittivity": "6.01 (in HSE06, on the structure from r²SCAN)", "static_permittivity": 229.6, "refractive_index": "2.451 (in HSE06, on the structure from r²SCAN)", "birefringence": "0 (in HSE06, on the structure from r²SCAN)", "lowest_optical_vibration_at_Γ_in_cm⁻¹": "58 (in r²SCAN)", "highest_vibration_at_Γ_without_the_longitudinal_shift_in_cm⁻¹": "729 (in r²SCAN)", "highest_vibration_at_Γ_with_the_longitudinal_shift_in_cm⁻¹": 778}, "notes_on_the_results": {"notes": ["Electronic permittivity ε∞, with the ions held: 6.01. Well below the gap and above the vibrations, the mean gives a refractive index of 2.451.", "Born charges in e, as means over directions: Cu +1.96 (principal values +1.20, +2.25 and +2.44), Cd +2.70, Ti +6.91, O −3.02 (principal values −5.03, −2.36 and −1.66).", "Static permittivity, with the ions free and the cell held: 230. Of the 224 that the ions add to the mean, 136 comes from the vibration at 58 cm⁻¹ (kinetic energy 60% Cd, 16% O, 13% Cu and 10% Ti) and 57.4 from that at 113 cm⁻¹ (51% Ti, 24% Cu and 15% Cd). The polar vibrations' mean frequency, weighted by what each adds and taken over inverse squares, is 70 cm⁻¹.", "Optical vibrations at Γ, without the longitudinal shift, run from 58 to 729 cm⁻¹, and number 57. The lowest one's kinetic energy is 60% Cd, 16% O, 13% Cu and 10% Ti, and the highest one's 100% O. With the field that a long polar wave brings, the highest frequency in any direction is 778 cm⁻¹, and that vibration's kinetic energy is 71% O and 26% Ti.", "For comparison, the crystal was relaxed again and calculated wholly in PBEsol, with a U of 7 eV on Cu. Its volume there is 0.4% smaller. That gives a mean electronic permittivity of 8.11 and a static one of 258, with the lowest vibration at 54 cm⁻¹."]}, "run_times": {"this_calculation": ["Our DFT code, r²SCAN single point (40 atoms, 3×3×3 k-mesh, spin-polarised): 40 s on 4 vCPUs (Intel Xeon).", "Our DFT code, r²SCAN single point (40 atoms, 5×5×5 k-mesh, spin-polarised): 11 s on 16 vCPUs (AMD EPYC).", "Our DFT code, r²SCAN relaxation (40 atoms, 3×3×3 k-mesh, spin-polarised, 5 steps): 9 s on 16 vCPUs (AMD EPYC).", "Our DFT code, r²SCAN single point with band energies, 2 runs (40 atoms, 5×5×5 k-mesh, spin-polarised): 15 s (bands at 10 k-points) and 25 s (bands at 17 k-points) on 16 vCPUs.", "Our DFT code, r²SCAN finite-difference Γ-point phonons with their ground state, 2 runs (40 atoms, spin-polarised): 9.5 min (54 k-points) and 1.9 h (250 k-points) on 16 vCPUs.", "Our DFT code, r²SCAN single point with Berry-phase polarisation, 9 runs (40 atoms, 5×5×5 k-mesh, spin-polarised): 91 s to 17 min each on 16 vCPUs, summing to 70 min.", "Our DFT code, HSE06 single point (40 atoms, 3×3×3 k-mesh, spin-polarised): 84 s on 16 vCPUs (AMD EPYC).", "Our DFT code, HSE06 DFPT permittivity and Born charges with their ground state (40 atoms, 3×3×3 k-mesh, spin-polarised): 7.1 min on 32 vCPUs (AMD EPYC).", "Our DFT code, PBEsol+U single point, 2 runs (40 atoms, 3×3×3 k-mesh, spin-polarised): 18 to 33 s each on 4 vCPUs (Intel Xeon).", "Our DFT code, PBEsol+U single point (40 atoms, 5×5×5 k-mesh, spin-polarised): 15 s on 16 vCPUs (AMD EPYC).", "Our DFT code, PBEsol+U search for the lowest filling of the orbitals (40 atoms, 2×2×2 k-mesh, spin-polarised, light settings): 65 s on 4 vCPUs (Intel Xeon).", "Our DFT code, PBEsol+U relaxation (40 atoms, 3×3×3 k-mesh, spin-polarised, 5 steps): 10 s on 16 vCPUs (Intel Xeon).", "Our DFT code, PBEsol+U single point with band energies, 2 runs (40 atoms, 5×5×5 k-mesh, spin-polarised): 13 s (bands at 6 k-points) and 22 s (bands at 17 k-points) on 16 vCPUs.", "Our DFT code, PBEsol+U DFPT Γ-point phonons, permittivity and Born charges with their ground state (40 atoms, 54 k-points, 96-point k-mesh for the field's response in a reduced basis, spin-polarised): 19 min on 32 vCPUs (AMD EPYC).", "Together these used 67 vCPU-hours."]}}